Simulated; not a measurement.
{"formula": "Rb2Tb2NpS6", "space_group": "C2/m", "property": "effective masses", "method": {"name": "r²SCAN+rVV10 without spin–orbit coupling or phonons, as the bare bands' conductivity masses, averaged over each edge's carriers at 300 K", "program": "Our DFT code and BoltzTraP2 26.3.1"}, "notes": ["A carrier's mass is the harmonic mean over directions.", "The distance to the next band is the least at one k-point, among the states within 0.1 eV of the edge.", "The masses are averaged over magnetic domains.", "Real 4f levels, which are left out, can lie within the gap, and then take the place of a band edge.", "The moments are held in their order, which a real crystal may have lost at 300 K. Another order, even of nearly the same energy, can halve or double a heavy mass.", "Values are capped at 50 mₑ. A heavier mass is only rough, and the interpolation's noise can make it far too light.", "In reality an actinide's 5f bands are much changed by spin–orbit coupling and by correlation, which are left out, so the figures for any edge that is made of them are only a rough guide.", "The remaining notes are on the crystal's structure and ground state.", "Tb is calculated as trivalent, with its 4f electrons held in the core, so their moment and levels are left out. Its PAW file is pslibrary's, regenerated with an added f projector that was set by agreement with VASP.", "A partly filled 5f shell has several states in r²SCAN, and a calculation can end in one that is up to 0.1 eV per atom above the lowest, with another gap and another ranking of the magnetic orders.", "The ground state's moments on neptunium are the spins alone, without the orbital moments that spin–orbit coupling brings. The real moments on neptunium, and their order, may be quite different, or they may vanish.", "r²SCAN puts the filled 5f levels of neptunium too high and the empty ones too low, so the real gap may be much wider than r²SCAN's.", "With spin–orbit coupling a gap in r²SCAN+rVV10 is usually too narrow, so it needn't be nearer the real one than the gap without.", "The ground state's values with spin–orbit coupling are our DFT code's without it, plus the changes that VASP finds in r²SCAN, since our DFT code can't add it with our PAW files that hold 4f electrons in the core.", "r²SCAN+rVV10 can choose the wrong magnetic order, or give one to a crystal that really has none."], "caution": "Some of these results are doubtful; see the notes after them.", "values": {"electron_mass_mₑ": 5.6, "electron_masses_by_direction_mₑ": {"along a": 3.2, "along b": 4.6, "normal to the ab plane": "over 50"}, "electron_density_of_states_mass_mₑ": 6.1, "effective_density_of_conduction_states_at_300_K_per_cm3": 3.8e+20, "distance_to_the_next_conduction_band_of_its_spin_eV": 0.01, "hole_mass_mₑ": 6.5, "hole_masses_by_direction_mₑ": {"along b": 3.0, "along a": 8.2, "normal to the ab plane": "over 50"}, "hole_density_of_states_mass_mₑ": 8.4, "effective_density_of_valence_states_at_300_K_per_cm3": 6.1e+20, "distance_to_the_next_valence_band_of_its_spin_eV": 0.02}, "structure": {"cell": {"a": 6.957, "b": 12.032, "c": 8.091, "beta": 106.9}, "sites": [["Rb", "4g", 0, 0.1689, 0], ["Tb", "4h", 0, 0.3338, 0.5], ["Np", "2c", 0, 0, 0.5], ["S", "4i", 0.2624, 0, 0.3108], ["S", "8j", 0.2272, 0.1644, 0.6892]], "relaxed_in": "r²SCAN+rVV10", "starting_structure": "a calculated one from the Alexandria database"}, "ground_state": {"method": "r²SCAN+rVV10", "program": "our DFT code", "energy_above_hull_meV_per_atom": 5, "magnetic_order_without_4f_moments": "antiferromagnetic", "kind_of_order_is_decided_in_this_method": false}, "notes_on_the_results": {"notes": ["Electrons: 3.25 mₑ along a, 4.60 along b and 120 normal to the ab plane, with a harmonic mean of 5.62. Their density-of-states mass, with all bands and valleys, is 6.11 mₑ. At the edge's own wavevector, the next band of its spin lies 0.07 eV higher. Among the states within 0.1 eV of the edge, that vertical distance falls to about 0.01 eV.", "Holes: 2.96 mₑ along b, 8.23 along a and 320 normal to the ab plane, with a harmonic mean of 6.49. Their density-of-states mass, with all bands and valleys, is 8.39 mₑ. At the edge's own wavevector, the next band of its spin lies 0.09 eV lower. Among the states within 0.1 eV of the edge, that vertical distance falls to about 0.02 eV.", "The gap of these bands, 1.50 eV, is well under HSE06's, 2.97, so their edges may be other states than the real ones, or have other shapes.", "The magnetic cell is twice as large as the crystal's primitive cell. That folds the bands, so the next band can be the same one, brought from another wavevector.", "The remaining notes are on the crystal's structure and ground state.", "The ground state's band edges weren't searched for again with spin–orbit coupling, so its gap with that may be too wide.", "Its orders lie further apart than couplings of spins could put them, mostly by their fillings of the 5f orbitals, so the order is in doubt."], "on_the_method": {"known_error": "We have no test on magnets or on bands as narrow as its electrons' and holes', whose masses depend strongly on the functional, and whose real carriers often hop as small polarons."}}, "run_times": {"this_property": ["Our DFT code, r²SCAN+rVV10 single point with band energies, 4 runs (22 atoms, 64 k-points, spin-polarised): from 5.7 min (bands at 46 k-points) to 17 min (bands at 320 k-points) on 16 vCPUs (Intel Xeon), summing to 46 min.", "BoltzTraP2, band interpolation and Boltzmann transport (22 atoms, 14 bands, 310 irreducible k-points): 6 s on 4 vCPUs (AMD EPYC).", "Together these used 12 vCPU-hours."]}}